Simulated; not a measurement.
{"material": "Fm-3m NbN(100) on P6₃/mmc Co(0001)", "family": "joints between two conductors", "design": {"substrate": "Co", "film": "NbN", "fit": 1}, "method": "One abrupt interface between two stoichiometric slabs in vacuum, at 0 K, with the film strained to the substrate. Indices are on the axes of each space group's standard setting. Each crystal was relaxed beforehand in r²SCAN+rVV10 in VASP. The learned potential PET-MAD ranked its faces and endings, and with D3 chose the arrangement, and but for magnetic metals and some other magnets set the film's thinning and inner displacements and each slab's far face, which DFT holds as they are. r²SCAN+rVV10 in our DFT code (PAW, 480 eV, dipole correction) relaxed up to 6 Å on each side of the interface, and the same atoms of each slab alone, for up to three pairs of endings. The values are those of the pair with the highest work of separation less the cost of its two cuts, which is the potential's less what the bare slabs gain in DFT.", "check_against_measurements": {"summary": "The works were compared with published values for 30 pairs. The 6 pairs of solid elements, whose values rest on estimated surface energies, were 0.27 J/m² off (root mean square), but the 24 of a metal on a carbide, nitride or boride, mostly measured as liquid drops and then raised by 28% (the median by which the solid metals' calculated surface energies exceed their liquids' measured surface tensions), were 1.3 J/m² too high on average, and their differences hardly beat predicting none (1.15 against 1.26 J/m²). The work functions of 41 faces, nearly all of elements, were 0.31 eV off, and 0.11 eV too low on average. Works between other compounds, and the distance, are unchecked. About a fifth of the library was added after this comparison: most of its magnets, ordered alloys and semimetals, every crystal of over 24 atoms, and those with Pr, Nd or a noble gas.", "properties": {"work of separation": {"bar": "missed, with an error in a change of 1.18 J/m², against a bar of 0.45 and 1.44 for predicting no change", "least_change_taken_as_resolved": "1.45 J/m²"}, "contact potential": {"bar": "missed, with an error in a change of 0.41 eV, against a bar of 0.30 and 0.82 for predicting no change", "least_change_taken_as_resolved": "0.45 eV"}}}, "warnings": ["Nothing tests how far the two crystals would react in time, or whether this interface could be grown. Other faces, endings or oxygen contents can give very different values."], "substrate": {"formula": "Co", "space_group": "P6_3/mmc", "lattice_lengths_A": [2.466, 2.466, 4.003], "face": "(0001)", "cells_in_the_ending": 1, "outer_planes_before_relaxing": "Co, Co at 2.0 Å", "bare_work_function_eV": 5.07}, "film": {"formula": "NbN", "space_group": "Fm-3m", "lattice_lengths_A": [4.404, 4.404, 4.404], "face": "(100)", "cells_in_the_ending": 1, "outer_planes_before_relaxing": "NbN, NbN at 2.2 Å", "on_the_relaxed_bare_face": "each element's outermost atom lies at a depth of 0.0 Å for N and 0.4 Å for Nb", "note": "The lattice lengths are the unstrained crystal's, and the bare levels the strained film's.", "bare_work_function_eV": 3.15}, "fit": "5 cells of NbN(100) on 9 of Co(0001), with [001] along [1-100], in 47.4 Å² and 114 atoms; the film is strained by +0.8% and −3.0% in the plane and +0.7% along its normal", "values": {"work_of_separation_J_per_m2": 2.64, "shortest_distance_across_A": 2.49, "contact_potential_eV": -1.92}, "standard_errors": {}, "definitions": {"work_of_separation_J_per_m2": "The energy to part the interface into two relaxed slabs, with the film still strained.", "shortest_distance_across_A": "The shortest distance between an atom of the substrate and one of the film.", "contact_potential_eV": "The film's work function less the substrate's, on the bare faces that join."}, "search": ["the learned potential PET-MAD, with D3's dispersion, relaxed 32 placings, and has a work of separation of 3.53 J/m² for this one", "Co ends, before relaxing and in one cell of its face, in Co, Co at 2.0 Å", "NbN ends, before relaxing and in one cell of its face, in NbN, NbN at 2.2 Å", "the potential has no spin, and was given Ni in place of Co", "in the search, ferromagnetic Co kept its bulk's structure throughout"], "other_endings": [], "bonding": "shortest distance across 2.49 Å (Nb–Co, the film's atom first); contacts within 1.17 times their covalent radii and 0.7 Å of both atoms' shortest: Nb–Co 35.9 per nm² at 2.49–3.19 Å", "structure": {"cell_A": [[0.0, 4.272, 0.0], [-11.098, -2.136, 0.0], [0.0, 0.0, 38.4]], "symbols": "Co Co Co Co Co Co Co Co Co Co Co Co Co Co Co Co Co Co Co Co Co Co Co Co Co Co Co Co Co Co Co Co Co Co Co Co Co Co Co Co Co Co Co Co Co Co Co Co Co Co Co Co Co Co Nb N Nb N Nb N Nb N Nb N Nb N Nb N Nb N Nb N Nb N Nb N Nb N Nb N Nb N Nb N Nb N Nb N Nb N Nb N Nb N Nb N Nb N Nb N Nb N Nb N Nb N Nb N Nb N Nb N Nb N", "substrate_atoms": 54, "positions_from_the_learned_potential_A": [[-9.86, 1.42, 7.34], [-8.63, 0.71, 9.34], [-9.86, 1.42, 11.34], [-8.63, 0.71, 13.34], [-9.86, 1.42, 15.34], [-8.63, 0.71, 17.34], [-7.4, 1.42, 7.34], [-6.17, 0.71, 9.34], [-7.4, 1.42, 11.34], [-6.17, 0.71, 13.34], [-7.4, 1.42, 15.34], [-6.17, 0.71, 17.34], [-8.63, -0.71, 7.34], [-7.4, -1.42, 9.34], [-8.63, -0.71, 11.34], [-7.4, -1.42, 13.34], [-8.63, -0.71, 15.34], [-7.4, -1.42, 17.34], [-4.93, 1.42, 7.34], [-3.7, 0.71, 9.34], [-4.93, 1.42, 11.34], [-3.7, 0.71, 13.34], [-4.93, 1.42, 15.34], [-3.7, 0.71, 17.34], [-6.17, -0.71, 7.34], [-4.93, 2.85, 9.34], [-6.17, -0.71, 11.34], [-4.93, 2.85, 13.34], [-6.17, -0.71, 15.34], [-4.93, 2.85, 17.34], [-2.47, 1.42, 7.34], [-1.23, 0.71, 9.34], [-2.47, 1.42, 11.34], [-1.23, 0.71, 13.34], [-2.47, 1.42, 15.34], [-1.23, 0.71, 17.34], [-3.7, 3.56, 7.34], [-2.47, 2.85, 9.34], [-3.7, 3.56, 11.34], [-2.47, 2.85, 13.34], [-3.7, 3.56, 15.34], [-2.47, 2.85, 17.34], [-0.0, 1.42, 7.34], [-9.86, -1.42, 9.34], [-0.0, 1.42, 11.34], [-9.86, -1.42, 13.34], [-0.0, 1.42, 15.34], [-9.86, -1.42, 17.34], [-1.23, 3.56, 7.34], [-0.0, 2.85, 9.34], [-1.23, 3.56, 11.34], [-0.0, 2.85, 13.34], [-1.23, 3.56, 15.34], [-0.0, 2.85, 17.34], [-4.35, -0.37, 30.77], [-4.35, 1.76, 31.06], [-4.35, 1.77, 28.85], [-4.35, -0.37, 28.64], [-4.36, -0.37, 26.47], [-4.36, 1.76, 26.47], [-4.21, 1.77, 24.2], [-4.47, -0.37, 24.37], [-4.29, -0.37, 22.14], [-4.42, 1.76, 21.95], [-4.36, 1.77, 19.51], [-4.33, -0.37, 20.01], [-8.79, -0.37, 30.77], [-8.79, 1.76, 31.06], [-8.79, 1.77, 28.85], [-8.79, -0.37, 28.64], [-8.8, -0.37, 26.47], [-8.8, 1.76, 26.47], [-8.81, 1.79, 24.12], [-8.73, -0.34, 24.37], [-8.78, -0.34, 22.12], [-8.8, 1.79, 21.86], [-8.79, 1.82, 19.5], [-8.79, -0.33, 19.98], [-6.57, 1.76, 30.77], [-6.57, -0.37, 31.06], [-6.57, -0.37, 28.85], [-6.57, 1.76, 28.64], [-6.58, 1.76, 26.47], [-6.58, -0.37, 26.47], [-6.63, -0.38, 24.12], [-6.51, 1.76, 24.36], [-6.65, 1.76, 22.11], [-6.54, -0.38, 21.89], [-6.55, -0.39, 19.51], [-6.57, 1.75, 19.98], [-2.13, 1.76, 30.77], [-2.13, -0.37, 31.06], [-2.13, -0.37, 28.85], [-2.13, 1.76, 28.64], [-2.14, 1.76, 26.47], [-2.14, -0.37, 26.47], [-2.26, -0.37, 24.18], [-1.97, 1.77, 24.36], [-2.21, 1.78, 22.13], [-2.07, -0.36, 21.94], [-2.14, -0.34, 19.51], [-2.15, 1.79, 20.0], [-11.01, 1.76, 30.77], [-11.01, -0.37, 31.06], [-11.01, -0.37, 28.85], [-11.01, 1.76, 28.64], [-11.02, 1.76, 26.47], [-11.02, -0.37, 26.47], [-10.86, -0.37, 24.16], [-11.09, 1.76, 24.36], [-10.95, 1.75, 22.11], [-11.05, -0.38, 21.93], [-11.03, -0.41, 19.5], [-11.01, 1.74, 19.98]], "relaxed_positions_A": [[-9.86, 1.42, 7.34], [-8.63, 0.71, 9.34], [-9.86, 1.42, 11.34], [-8.63, 0.71, 13.3], [-9.86, 1.39, 15.37], [-8.62, 0.68, 17.36], [-7.4, 1.42, 7.34], [-6.17, 0.71, 9.34], [-7.4, 1.42, 11.34], [-6.16, 0.72, 13.31], [-7.41, 1.39, 15.37], [-6.14, 0.69, 17.32], [-8.63, -0.71, 7.34], [-7.4, -1.42, 9.34], [-8.63, -0.71, 11.34], [-7.4, -1.42, 13.3], [-8.64, -0.75, 15.37], [-7.42, -1.45, 17.33], [-4.93, 1.42, 7.34], [-3.7, 0.71, 9.34], [-4.93, 1.42, 11.34], [-3.7, 0.71, 13.3], [-4.92, 1.4, 15.37], [-3.67, 0.69, 17.34], [-6.17, -0.71, 7.34], [-4.93, 2.85, 9.34], [-6.17, -0.71, 11.34], [-4.93, 2.86, 13.3], [-6.18, -0.74, 15.37], [-4.96, 2.83, 17.32], [-2.47, 1.42, 7.34], [-1.23, 0.71, 9.34], [-2.47, 1.42, 11.34], [-1.23, 0.71, 13.31], [-2.47, 1.39, 15.37], [-1.23, 0.68, 17.33], [-3.7, 3.56, 7.34], [-2.47, 2.85, 9.34], [-3.7, 3.56, 11.34], [-2.47, 2.85, 13.3], [-3.7, 3.53, 15.37], [-2.5, 2.82, 17.37], [0.0, 1.42, 7.34], [-9.86, -1.42, 9.34], [0.0, 1.42, 11.34], [-9.87, -1.42, 13.31], [-0.0, 1.4, 15.38], [-9.87, -1.46, 17.33], [-1.23, 3.56, 7.34], [0.0, 2.85, 9.34], [-1.23, 3.56, 11.34], [-0.0, 2.85, 13.31], [-1.25, 3.53, 15.38], [-0.01, 2.82, 17.35], [-4.34, -0.31, 30.93], [-4.34, 1.82, 31.22], [-4.34, 1.82, 29.01], [-4.34, -0.31, 28.8], [-4.35, -0.31, 26.63], [-4.35, 1.82, 26.63], [-4.29, 1.81, 24.3], [-4.54, -0.32, 24.55], [-4.36, -0.31, 22.25], [-4.4, 1.82, 22.0], [-4.32, 1.82, 19.58], [-4.31, -0.31, 20.12], [-8.78, -0.31, 30.93], [-8.78, 1.82, 31.22], [-8.78, 1.82, 29.01], [-8.78, -0.31, 28.8], [-8.79, -0.31, 26.63], [-8.79, 1.82, 26.63], [-8.83, 1.81, 24.29], [-8.6, -0.33, 24.55], [-8.78, -0.3, 22.25], [-8.74, 1.83, 22.0], [-8.8, 1.86, 19.59], [-8.84, -0.29, 20.12], [-6.56, 1.82, 30.93], [-6.56, -0.31, 31.22], [-6.56, -0.31, 29.01], [-6.56, 1.82, 28.8], [-6.57, 1.82, 26.63], [-6.57, -0.31, 26.63], [-6.57, -0.31, 24.11], [-6.56, 1.82, 24.51], [-6.56, 1.81, 22.18], [-6.57, -0.32, 21.92], [-6.59, -0.34, 19.59], [-6.56, 1.81, 20.06], [-2.12, 1.82, 30.93], [-2.12, -0.31, 31.22], [-2.12, -0.31, 29.01], [-2.12, 1.82, 28.8], [-2.13, 1.82, 26.63], [-2.13, -0.31, 26.63], [-2.34, -0.31, 24.47], [-1.98, 1.82, 24.46], [-2.27, 1.83, 22.3], [-2.1, -0.31, 22.2], [-2.12, -0.29, 19.6], [-2.12, 1.83, 20.17], [-11.0, 1.82, 30.93], [-11.0, -0.31, 31.22], [-11.0, -0.31, 29.01], [-11.0, 1.82, 28.8], [-11.01, 1.82, 26.63], [-11.01, -0.31, 26.63], [-10.79, -0.32, 24.47], [-11.14, 1.81, 24.46], [-10.87, 1.81, 22.29], [-11.04, -0.32, 22.21], [-11.02, -0.36, 19.6], [-11.02, 1.8, 20.16]], "largest_force_eV_per_A": 0.069}, "run_times": ["structure search with the learned potential PET-MAD and D3 (114 atoms): 153 s on 16 vCPUs (Intel Xeon).", "r²SCAN+rVV10 relaxation of a slab in our DFT code, 4 runs (54 to 114 atoms): 45 to 2,872 s each on 16 vCPUs (AMD EPYC).", "r²SCAN+rVV10 single point of a slab in our DFT code (114 atoms): 1,951 s on 60 vCPUs (Intel Xeon).", "r²SCAN+rVV10 single point of a slab in our DFT code, 2 runs (54 to 60 atoms): 44 to 342 s each on 16 vCPUs (AMD EPYC, Intel Xeon)."]}